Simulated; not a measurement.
{"formula": "Ca2PI", "space_group": "R-3m", "property": "electric field gradients and quadrupole couplings", "method": {"name": "r²SCAN+rVV10", "program": "dft", "known_error": "In our tests on 74 crystals, 83 quadrupole couplings of various elements lay typically 10% from the measured ones, and within 25% four times in five, though small ones can be far off."}, "notes": ["The gradients are for atoms at rest. Vzz is the tensor's principal value of largest size. A coupling is the size of eQVzz/h, for the isotope's tabulated quadrupole moment Q (Stone, IAEA, INDC(NDS)-0833, 2021).", "Spin–orbit coupling is left out, which can move the gradients at and beside I. In our tests it moved some heavy elements' by next to nothing, and Bi's in Bi₂Se₃ by over half.", "The remaining notes are on the crystal's structure and ground state.", "The gap in r²SCAN+rVV10 is typically 20 to 30% too narrow, by our tests."], "caution": "The crystal's structure or ground state is in some doubt; see the notes after the results.", "values": {"sites": {"Ca": {"Vzz_1e21_V_per_m2": 1.72, "asymmetry": 0.0, "isotope": "43Ca", "quadrupole_coupling_size_MHz": 1.69, "highest_NQR_line_MHz": 0.363}, "P": {"Vzz_1e21_V_per_m2": 1.3, "asymmetry": 0.0}, "I": {"Vzz_1e21_V_per_m2": 4.42, "asymmetry": 0.0, "Vzz_axis": "along c", "isotope": "127I", "quadrupole_coupling_size_MHz": 73.5, "highest_NQR_line_MHz": 22.1}}}, "structure": {"cell": {"a": 4.28, "c": 22.096}, "sites": [["Ca", "6c", 0, 0, 0.2697], ["P", "3a", 0, 0, 0], ["I", "3b", 0, 0, 0.5]], "relaxed_in": "r²SCAN+rVV10", "starting_structure": "a measured one from the Crystallography Open Database"}, "ground_state": {"method": "r²SCAN+rVV10", "program": "dft", "energy_above_hull_meV_per_atom": 0, "magnetic_order": "none"}, "notes_on_the_results": {"notes": ["By Löwdin's projections, I's p orbital along the axis of Vzz holds 1.78 electrons, and the two across it 1.82 each on average. These counts move charge from anions to cations, so they compare only between sites with like neighbours, and to about 0.03 electron. In our tests an imbalance of under 0.2 electron followed the gradient poorly.", "The remaining notes are on the crystal's structure and ground state.", "Learned potentials relaxed some other structures of this formula and put them higher, and DFT didn't calculate them, so one may still be lower."]}, "run_times": {"this_property": ["r²SCAN+rVV10 single point with electric field gradients (4 atoms, 392 k-points): 7 s on 4 vCPUs (AMD EPYC).", "r²SCAN+rVV10 single point (4 atoms, 392 k-points): 6 s on 4 vCPUs (AMD EPYC).", "Together these used 52 vCPU-seconds."]}}